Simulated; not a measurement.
{"formula": "CaZn3V4O12", "space_group": "P-1", "property": "refractive index and optical absorption", "method": {"name": "r²SCAN+U by independent particles, moved to HSE06's gap, without excitons, local fields, phonons or spin–orbit coupling", "program": "dft", "known_error": "We have no test on magnets, and in our tests on 54 other crystals with direct gaps over 1.2 eV, it missed the refractive index measured below the gap by 3% on average."}, "notes": ["HSE06 can hold up moments and open a false gap in a compound that is really a metal, as many with one d electron or a mixed valence are.", "The onsets share the error of HSE06's gap. In our tests on seven magnetic oxides of Ti or V, HSE06's gap was 0.9 to 2.2 eV wider than the measured one.", "Coordinates of k are in the reciprocal axes of the conventional cell.", "The remaining notes are on the crystal's structure and ground state.", "The crystal's structure is within 0.1 Å of space group R-3.", "r²SCAN+U can choose the wrong magnetic order, or give one to a crystal that really has none.", "A U can give moments to a compound with one d electron that really has none, as it does the metal SrVO₃, and VO₂, whose ions really pair.", "With a U, an order of the d orbitals can distort a crystal far more than it really does."], "caution": "Some of these results are doubtful; see the notes after them.", "structure": {"cell": {"a": 6.355, "b": 6.359, "c": 6.374, "alpha": 109.54, "beta": 109.45, "gamma": 109.22}, "sites": [["Ca", "1a", 0, 0, 0], ["Zn", "1e", 0.5, 0.5, 0], ["Zn", "1f", 0.5, 0, 0.5], ["Zn", "1g", 0, 0.5, 0.5], ["V", "1b", 0, 0, 0.5], ["V", "1c", 0, 0.5, 0], ["V", "1d", 0.5, 0, 0], ["V", "1h", 0.5, 0.5, 0.5], ["O", "2i", 0.1063, 0.2888, 0.7994], ["O", "2i", 0.185, 0.4822, 0.3021], ["O", "2i", 0.1995, 0.8907, 0.7101], ["O", "2i", 0.2887, 0.7977, 0.1042], ["O", "2i", 0.3033, 0.181, 0.4834], ["O", "2i", 0.4808, 0.3034, 0.1828]], "relaxed_in": "r²SCAN+U (U = 1 eV on V)", "starting_structure": "a calculated one from the Open Quantum Materials Database"}, "values": {"refractive_index_at_long_wavelengths": 2.63, "electronic_permittivity": 6.94, "refractive_index_at_589_nm": 3.14, "refractive_index_at_589_nm_by_polarisation": {"at 25° from c": 2.99, "at 34° from a": 3.02, "at 66° from c": 3.39}, "birefringence_at_long_wavelengths": 0.223, "birefringence_at_589_nm": 0.408, "abbe_number": null, "onset_of_direct_absorption_at_1_per_μm_eV": 2.28, "onset_above_band_gap_eV": 0.2, "onset_of_direct_absorption_at_10_per_μm_eV": 2.45, "direct_absorption_at_589_nm_per_μm": 0, "efficiency_of_an_ideal_solar_cell_0.5_μm_thick_by_direct_absorption_percent": 15.5}, "ground_state": {"method": "r²SCAN+U", "program": "dft", "energy_above_hull_meV_per_atom": 67, "magnetic_order": "ferromagnetic"}, "notes_on_the_results": {"notes": ["Every transition is moved up by 1.42 eV, which makes the least direct gap 2.20 eV, as in HSE06. The band gap in HSE06 is 2.09 eV, and without phonons nothing is absorbed between the two.", "The transition across r²SCAN+U's least direct gap, at a point near k = (0.18, 0.14, −0.11), is forbidden or nearly so: its Kane energy 2|p|²/m is under 0.01 eV. No transition at that point up to 3.0 eV higher has a mean Kane energy of 1 eV.", "The polarisations' onsets lie close together: their spread, from where one reaches 1 per μm to where all do, is 0.04 eV.", "Up to 9 eV, the mean ε₂, smoothed by 0.1 eV, has peaks of 12 at 2.7 eV and 7.1 at 4.9 eV.", "The mean index rises by 1.1313 from 656 to 486 nm, for an Abbe number of 1.9, which doesn't count, since the crystal absorbs at or near those wavelengths.", "Sunlight (AM1.5G) offers 12.7 mA/cm² above the band gap of 2.09 eV, of which a film 500 nm thick on a mirror, with no reflection at its front, absorbs 9.4 by direct transitions. With only the radiative loss of a perfect absorber with that gap, a film's efficiency would be 15.5%. That is as uncertain as the absorption near the edge.", "The shift exceeds the gap that it corrects, so the strength of the absorption near the edge is uncertain. Where that absorption is strong, the index is uncertain too, even at long wavelengths. In a magnet one shift for all transitions is crude, and those within an ion's own shell, which colour many such crystals, are missing.", "The remaining notes are on the crystal's structure and ground state.", "The crystal's relaxation began in space group Im-3 with 20 atoms in the primitive cell, and didn't keep that symmetry."]}, "run_times": {"this_property": ["HSE06 single point with band energies (20 atoms, 48 k-points, bands at 8 k-points, spin-polarised): 2.2 min on 16 vCPUs (AMD EPYC).", "r²SCAN+U single point with independent-particle optics (20 atoms, 320 k-points, 161 bands, k·p interpolation between the k-points, spin-polarised): 2.8 min on 16 vCPUs (AMD EPYC).", "r²SCAN+U single point with independent-particle optics (20 atoms, 320 k-points, 1 k-point for the optics, 50 empty bands, spin-polarised): 2.0 min on 16 vCPUs (AMD EPYC).", "Together these used 1.8 vCPU-hours."]}}